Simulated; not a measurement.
{"formula": "LaMg2PtGa", "space_group": "I4mm", "property": "relaxed structure and formation energy", "method": {"name": "r²SCAN", "program": "dft", "known_error": "On alloys and other crystals with few anions or none in our tests, it missed measured formation enthalpies by 0.05 eV per atom and volumes by 1.5% on average. Its competing phases and elements may have used any of our builds. Put on one zero, their energies agreed within 0.13 meV per atom in nine of ten, but about one magnetic run in fifty ended in another state."}, "notes": ["A learned potential took the relaxation's first steps, and DFT finished it. No distortion of lower symmetry was looked for, except any that an order of spins or orbitals brings, so the crystal may be unstable against one.", "The values with spin–orbit coupling rest on a further run, with no atom moved. All the others leave it out.", "The hull is built from a list of measured and predicted phases of these elements, in the same method. Most of those were relaxed by a learned potential and then loosely by DFT, which in a few left the potential's cell as it was.", "In our tests the cohesive energies of 22 transition metals missed by 0.4 eV per atom on average, and a compound carries its elements' errors in proportion.", "The states at the Fermi level are averaged over about 0.1 eV.", "The formation energy is relative to double hcp La, hcp Mg, fcc Pt and α-Ga.", "Our list of phases has no other structure of this formula, so none was compared."], "values": {"formation_energy_eV_per_atom": -0.719, "energy_above_hull_meV_per_atom": 63, "cohesive_energy_eV_per_atom": 3.89, "band_gap_eV": 0.0, "states_at_fermi_level_per_eV_per_atom": 0.62, "unenhanced_sommerfeld_coefficient_mJ_per_K2_per_mol_of_atoms": 1.47, "density_g_per_cm3": 6.78, "volume_Å3_per_atom": 22.14, "magnetic_order": "none", "formation_energy_with_spin_orbit_eV_per_atom": -0.709, "band_gap_with_spin_orbit_eV": 0.0, "states_at_fermi_level_with_spin_orbit_per_eV_per_atom": 0.62, "dimensions_of_bonding": 3, "is_polar": true, "nearest_neighbours_Å": {"Pt–Ga": 2.55, "Mg–Pt": 2.74, "La–Pt": 3.25}, "neighbours": {"La": "4 Pt at 3.25 Å, 4 Ga at 3.28 Å and 8 Mg (4 at 3.65 and 4 at 3.82 Å)", "Mg": "2 Pt at 2.74 Å, 2 Ga at 2.82 Å, 4 Mg at 3.00 Å and 4 La (2 at 3.65 and 2 at 3.82 Å)", "Pt": "1 Ga at 2.55 Å, 4 Mg at 2.74 Å and 4 La at 3.25 Å", "Ga": "1 Pt at 2.55 Å, 4 Mg at 2.82 Å and 4 La at 3.28 Å"}, "lowest_mixture_of_other_formulas": [{"formula": "Mg3Pt", "space_group": "P6_3cm", "share_of_atoms": 0.4, "formation_energy_eV_per_atom": -0.62, "structure_is_from": "the Materials Project"}, {"formula": "LaGa2", "space_group": "P6/mmm", "share_of_atoms": 0.3, "formation_energy_eV_per_atom": -0.819, "structure_is_from": "the Materials Project"}, {"formula": "LaMgPt", "space_group": "P-62m", "share_of_atoms": 0.3, "formation_energy_eV_per_atom": -0.959, "structure_is_by_analogy": true}], "energy_above_that_mixture_meV_per_atom": 63}, "structure": {"cell": {"a": 4.248, "c": 12.271}, "sites": [["La", "2a", 0, 0, 0], ["Mg", "4b", 0, 0.5, 0.2416], ["Pt", "2a", 0, 0, 0.601], ["Ga", "2a", 0, 0, 0.3928]], "relaxed_in": "r²SCAN", "before_relaxation": {"source": "a calculated one from the Open Quantum Materials Database", "space_group": "I4mm", "cell": {"a": 4.258, "c": 12.324}, "sites": [["La", "2a", 0, 0, 0], ["Mg", "4b", 0, 0.5, 0.241], ["Pt", "2a", 0, 0, 0.6], ["Ga", "2a", 0, 0, 0.3915]]}}, "notes_on_the_results": {"notes": ["No lower state came from starting with parallel or opposed spins."]}, "run_times": {"relaxation_and_ground_state": ["The learned potential PET-MAD, first guess at the structure, which DFT may not use (5 atoms): 11 s on 4 vCPUs (Intel Xeon).", "r²SCAN single point, 8 runs: from 7 s (5 atoms, 288 k-points, light settings) to 27 s (10 atoms, 144 k-points, spin-polarised, light settings) on 4 vCPUs (AMD EPYC), summing to 1.9 min.", "r²SCAN single point (10 atoms, 144 k-points, spin-polarised, light settings): 13 s on 16 vCPUs (AMD EPYC).", "r²SCAN relaxation (5 atoms, 400 k-points, 7 steps): 21 s on 4 vCPUs (AMD EPYC).", "r²SCAN single point with band energies (5 atoms, 400 k-points, bands at 184 k-points): 21 s on 4 vCPUs (AMD EPYC).", "r²SCAN single point with density of states (5 atoms, 243 k-points, 1,944-point k-mesh for the density of states): 19 s on 4 vCPUs (AMD EPYC).", "r²SCAN+SOC single point with density of states (5 atoms, 243 k-points, 1,944-point k-mesh for the density of states): 16 s on 16 vCPUs (AMD EPYC).", "Together these used 20 vCPU-minutes."]}}